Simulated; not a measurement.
{"formula": "LaIr2Si", "space_group": "Cmcm", "property": "surface energy and work function", "of": {"face": "(0 0 1)", "termination": "LaIr2Si, with LaIr2Si at 2.06 Å beneath it as cut"}, "method": {"name": "r²SCAN on a slab", "program": "dft", "known_error": "In our r²SCAN tests, work functions were 0.2 eV too low on average and up to 0.7 (37 faces of 16 crystals), and five elements' mean surface energies within 21% of measurement; compounds' are untested."}, "notes": ["The surface stress is rough: in our test on one face of a metal, it went from 0.8 to 1.9 N/m with the mesh and the thickness.", "The cut breaks 16.3 La–Ir (3.08 to 3.37 Å), 10.8 La–Si (3.25 Å), 8.1 Ir–Ir (2.60 to 2.93 Å) and 5.4 Ir–Si (2.42 Å) bonds per nm², for the two new faces together.", "The slab is bare and stoichiometric. A learned potential (PET-OMat) chose its cut and starting positions, from which r²SCAN relaxed it. A reconstruction may have been missed, and no other thickness was tried.", "The values leave out spin–orbit coupling."], "values": {"surface_energy_J_per_m2": 1.81, "work_function_eV": 3.81, "tensile_surface_stress_averaged_over_directions_N_per_m": 1.5, "outer_atoms_move_out_from_slab_middle_A": {"La": -0.07, "Ir": {"least": -0.2, "greatest": -0.09}, "Si": 0.1}}, "structure": {"cell": {"a": 4.16, "b": 17.747, "c": 4.115}, "sites": [["La", "4c", 0, 0.0991, 0.25], ["Ir", "4c", 0, 0.4553, 0.25], ["Ir", "4c", 0, 0.7508, 0.25], ["Si", "4c", 0, 0.3207, 0.25]], "relaxed_in": "r²SCAN", "starting_structure": "a calculated one from the Open Quantum Materials Database", "slab": {"atoms": 24, "thickness_A": 12.3, "surface_cell": {"a": 4.16, "b": 9.11, "gamma": 76.8}}}, "ground_state": {"method": "r²SCAN", "program": "dft", "energy_above_hull_meV_per_atom": 0, "magnetic_order": "none"}, "run_times": {"this_property": ["The learned potential PET-OMat, first guess at the structure, which DFT may not use (8 atoms): 11 s on 4 vCPUs (AMD EPYC).", "The learned potential PET-OMat, screening and relaxations of candidate slabs, 3 runs (at most 112 atoms): from 29 s (1 face) to 3.0 min (14 faces) on 16 vCPUs (AMD EPYC), summing to 4.0 min.", "r²SCAN relaxation in a fixed cell, 3 runs (cell with vacuum): from 12 s (16 atoms, 81 k-points, 5 steps) to 39 s (40 atoms, 27 k-points, 7 steps) on 16 vCPUs (AMD EPYC), summing to 79 s.", "r²SCAN single point, 6 runs: from 12 s (8 atoms, 1,792 k-points) to 39 s (40 atoms, 56 k-points, cell with vacuum) on 16 vCPUs, summing to 2.4 min.", "Together these used 2.1 vCPU-hours.", "These runs were for 3 cuts of its faces together."]}}